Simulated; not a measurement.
{"formula": "C19H20O", "space_group": "Cmc2_1", "property": "point defect", "of": {"defect": "Cl on O's site"}, "method": {"name": "HSE06 supercell at one k-point, with the atoms held where r²SCAN+rVV10 left them after a search in PBEsol, and corrected for its size", "program": "VASP 6.6.1, with our DFT code for the band gap and the permittivities, and pydefect 0.10.1 for the correction"}, "notes": ["Charges from +1 to −1 were calculated, in a supercell of 160 atoms whose images lie 12.3 Å apart. There, at one mean-value k-point, away from Γ, VASP relaxed eleven defect structures with PBEsol, and then, with r²SCAN+rVV10, the best at each charge that the defect held. A relaxation stops, often at its first step in the second functional, once it is predicted to gain under 4 meV more in the first or 8 meV in the second, and that gain is counted. One that runs out of steps may have up to 50 meV left. The size correction (after Kumagai and Oba) uses a static permittivity of 2.7 to 3.9 by axis.", "Only the nearest neighbours are listed, so longer bonds may be left out.", "The remaining notes are on the crystal's structure and ground state.", "In a crystal of molecules, the gap in r²SCAN+rVV10 was typically 35 to 45% narrower than by G₀W₀ in our tests."], "caution": "Some of these results are doubtful; see the notes after them.", "values": {"host_band_gap_eV": 4.38, "stable_charges": [1, 0, -1], "transition_levels": [{"charges": "+1/0", "above_valence_band_eV": 0.71, "below_conduction_band_eV": 3.67}, {"charges": "0/-1", "above_valence_band_eV": 4.3, "below_conduction_band_eV": 0.08}]}, "structure": {"cell": {"a": 13.526, "b": 14.812, "c": 7.113}, "sites": [["C", "4a", 0, 0.1376, 0], ["C", "4a", 0, 0.1933, 0.1802], ["C", "4a", 0, 0.1878, 0.8101], ["C", "4a", 0, 0.2919, 0.7933], ["C", "4a", 0, 0.3194, 0.5855], ["C", "8b", 0.0538, 0.394, 0.0352], ["C", "8b", 0.087, 0.3336, 0.8963], ["C", "8b", 0.092, 0.0769, 1.0014], ["C", "8b", 0.1211, 0.4402, 0.1473], ["C", "8b", 0.1871, 0.3198, 0.8663], ["C", "8b", 0.2215, 0.4259, 0.1174], ["C", "8b", 0.2546, 0.3668, 0.9782], ["H", "4a", 0, 0.147, 0.2999], ["H", "4a", 0, 0.3929, 0.5741], ["H", "8b", 0.0654, 0.2358, 0.1929], ["H", "8b", 0.0653, 0.2931, 0.5145], ["H", "8b", 0.0926, 0.0324, 0.8796], ["H", "8b", 0.0897, 0.0349, 0.127], ["H", "8b", 0.0968, 0.4861, 0.2567], ["H", "8b", 0.1603, 0.1164, 1.0032], ["H", "8b", 0.1666, 0.1427, 0.4582], ["H", "8b", 0.2129, 0.2733, 0.7588], ["H", "8b", 0.2255, 0.0387, 0.704], ["O", "4a", 0, 0.1428, 0.6672]], "relaxed_in": "r²SCAN+rVV10", "starting_structure": "a measured one from the Crystallography Open Database"}, "ground_state": {"method": "r²SCAN+rVV10", "program": "our DFT code", "energy_above_hull_meV_per_atom": 128, "magnetic_order": "none"}, "notes_on_the_results": {"notes": ["VASP then ran HSE06 on three of the defect's structures and on the perfect cell, with the atoms held. Those are the states that were stable in r²SCAN or might become so, and the hybrid hasn't tested any other charge. The valence-band top is the perfect cell's highest level, moved by r²SCAN's step from its k-point to the true top, and the gap of 4.4 eV is HSE06's by our DFT code.", "As the Fermi level rises through the gap, the defect's charge goes from +1 to 0, then −1. (+1/0) lies 0.71 eV above the valence-band top and 3.67 eV below the conduction-band bottom. (0/−1) lies 4.30 eV above the valence-band top and 0.08 eV below the conduction-band bottom.", "Counting from the valence-band top, the study from r²SCAN+rVV10's energies, in the same gap, has (+1/0) at 0.69 eV; (0/−1) at 4.19 eV.", "At a charge of +1, it has 1 C at 1.69 Å, where O had 1 C at 1.22 Å, and lies 0.5 Å off the site. At a charge of 0, with one unpaired electron and 69% of the atoms' spin on one C, it has 1 C at 1.74 Å, where O had 1 C at 1.22 Å, and lies 0.4 Å off the site. At a charge of −1, it has 1 C at 1.86 Å, where O had 1 C at 1.22 Å, and lies 0.5 Å off the site, and 6 H atoms have moved 0.7 to 0.9 Å off their sites.", "At a charge of −1 at least one starting structure didn't settle, or rearranged the whole cell, and is left out.", "The level (0/−1) lies so near the conduction-band bottom that the charge −1 may not be stable. In the study in r²SCAN, the last electron at a charge of −1 is bound hardly more deeply, if at all, than one that traps itself in the perfect crystal, which gains 0.19 eV with its self-interaction avoided. So it may belong or pass to the host, and that charge may not be stable. HSE06 often makes so wide a gap too narrow, by a few tenths of an eV or, in the widest, by over 2 eV, so levels may lie further from one edge or both than is given, and one just inside the true gap may be missed.", "The remaining notes are on the crystal's structure and ground state.", "Its volume ends 7% smaller than in the measured structure from which it began. The calculation leaves out thermal and zero-point expansion."], "on_the_method": {"known_error": "Twenty donors' levels were 0.13 eV from measured ones on average, but the eight deeper than 0.1 eV were 0.3 off and the worst 1.2."}}, "run_times": {"this_property": ["Our DFT code, r²SCAN single point, 2 runs (80 atoms): 11 s (16 k-points) and 26 s (54 k-points) on 16 vCPUs (AMD EPYC).", "Our DFT code, r²SCAN single point with band energies, 3 runs (80 atoms): from 16 s (16 k-points, bands at 28 k-points) to 32 s (16 k-points, bands at 41 k-points) on 16 vCPUs, summing to 75 s.", "Our DFT code, HSE06 single point with band energies (80 atoms, 8 k-points, bands at 3 k-points): 2.8 min on 32 vCPUs (AMD EPYC).", "Our DFT code, r²SCAN DFPT Γ-point phonons, permittivity and Born charges with their ground state (80 atoms, 16 k-points, further k-points of its own for the field's response): 3.1 min on 16 vCPUs (AMD EPYC).", "pydefect, finite-size charge corrections, 14 runs: 2 to 4 s each on 4 vCPUs, summing to 34 s.", "Its runs, timed or not, include those on the perfect crystal, and the semilocal search for the defect's structures."]}}